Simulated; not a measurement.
{"formula": "Cu2Au7", "space_group": "P-31m", "property": "relaxed structure and formation energy", "method": {"name": "r²SCAN", "program": "dft", "known_error": "On alloys and other crystals with few anions or none in our tests, it missed measured formation enthalpies by 0.05 eV per atom and volumes by 1.5% on average. Its competing phases and elements may have used any of our builds. Put on one zero, their energies agreed within 0.13 meV per atom in nine of ten, but about one magnetic run in fifty ended in another state."}, "notes": ["A learned potential took the relaxation's first steps, and DFT finished it. No distortion of lower symmetry was looked for, except any that an order of spins or orbitals brings, so the crystal may be unstable against one.", "The values with spin–orbit coupling rest on a further run, with no atom moved. All the others leave it out.", "The hull is built from a list of measured and predicted phases of these elements, in the same method. Most of those were relaxed by a learned potential and then loosely by DFT, which in a few left the potential's cell as it was.", "In our tests the cohesive energies of 22 transition metals missed by 0.4 eV per atom on average, and a compound carries its elements' errors in proportion.", "The states at the Fermi level are averaged over about 0.1 eV.", "A label such as Au1 counts that element's sites, in the structure's order.", "The formation energy is relative to fcc Cu and fcc Au.", "Our list of phases has no other structure of this formula, so none was compared."], "structure": {"cell": {"a": 4.985, "c": 6.851}, "sites": [["Cu", "2c", "1/3", "2/3", 0], ["Au", "1a", 0, 0, 0], ["Au", "6k", 0.3416, 0, 0.3207]], "relaxed_in": "r²SCAN", "before_relaxation": {"source": "a calculated one from the Alexandria database", "space_group": "P-31m", "cell": {"a": 5.059, "c": 6.905}, "sites": [["Cu", "2c", "1/3", "2/3", 0], ["Au", "1a", 0, 0, 0], ["Au", "6k", 0.3422, 0, 0.3214]]}}, "values": {"formation_energy_eV_per_atom": -0.004, "energy_above_hull_meV_per_atom": 27, "cohesive_energy_eV_per_atom": 3.53, "band_gap_eV": 0.0, "states_at_fermi_level_per_eV_per_atom": 0.27, "unenhanced_sommerfeld_coefficient_mJ_per_K2_per_mol_of_atoms": 0.63, "density_g_per_cm3": 16.96, "volume_Å3_per_atom": 16.38, "magnetic_order": "none", "formation_energy_with_spin_orbit_eV_per_atom": -0.01, "band_gap_with_spin_orbit_eV": 0.0, "states_at_fermi_level_with_spin_orbit_per_eV_per_atom": 0.29, "dimensions_of_bonding": 3, "is_polar": false, "nearest_neighbours_Å": {"Cu–Au": 2.74, "Au–Au": 2.78}, "neighbours": {"Cu": "9 Au (6 at 2.74 and 3 at 2.88 Å) and 3 Cu at 2.88 Å [cuboctahedron]", "Au1": "6 Au at 2.78 Å and 6 Cu at 2.88 Å [cuboctahedron]", "Au2": "2 Cu at 2.74 Å and 10 Au at 2.78 to 2.99 Å [cuboctahedron]"}, "lowest_mixture_of_other_formulas": [{"formula": "CuAu2", "space_group": "I4/mmm", "share_of_atoms": 0.667, "formation_energy_eV_per_atom": -0.046, "structure_is_from": "Alexandria"}, {"formula": "Au", "share_of_atoms": 0.333}], "energy_above_that_mixture_meV_per_atom": 27}, "notes_on_the_results": {"notes": ["The relaxed crystal is itself among the listed phases, one from Alexandria.", "No lower state came from starting with parallel spins."]}, "run_times": {"relaxation_and_ground_state": ["The learned potential PET-MAD, first guess at the structure, which DFT may not use (9 atoms): 13 s on 4 vCPUs (Intel Xeon).", "r²SCAN single point, 5 runs (9 atoms): from 8 s (245 k-points, spin-polarised, light settings) to 14 s (81 k-points, spin-polarised) on 4 vCPUs, summing to 52 s.", "r²SCAN relaxation, 2 runs (9 atoms): 23 s (294 k-points, 7 steps) and 33 s (648 k-points, 5 steps) on 4 vCPUs (Intel Xeon 6975P-C).", "r²SCAN single point with band energies (9 atoms, 384 k-points, bands at 196 k-points): 21 s on 4 vCPUs (Intel Xeon 6975P-C).", "r²SCAN single point with density of states (9 atoms, 180 k-points, 1,440-point k-mesh for the density of states): 28 s on 4 vCPUs (Intel Xeon Platinum 8175M).", "r²SCAN+SOC single point with density of states (9 atoms, 180 k-points, 1,440-point k-mesh for the density of states): 4 s on one H100 GPU.", "Together these used 11 vCPU-minutes and 4 s of an H100."]}}